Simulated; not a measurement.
{"formula": "LiCuV4O12", "space_group": "C2", "property": "relaxed structure and formation energy", "method": {"name": "r²SCAN", "program": "dft", "known_error": "On oxides and halides in our tests, it missed measured formation enthalpies by 0.07 eV per atom and volumes by 1% on average. Its competing phases and elements may have used any of our builds. Put on one zero, their energies agreed within 0.13 meV per atom in nine of ten, but about one magnetic run in fifty ended in another state."}, "notes": ["A learned potential took the relaxation's first steps, and DFT finished it. No distortion of lower symmetry was looked for, except any that an order of spins or orbitals brings, so the crystal may be unstable against one.", "The hull is built from a list of measured and predicted phases of these elements, in the same method. Most of those were relaxed by a learned potential and then loosely by DFT, which in a few left the potential's cell as it was.", "In our tests the cohesive energies of 22 transition metals missed by 0.4 eV per atom on average, and a compound carries its elements' errors in proportion.", "A label such as V1 counts that element's sites, in the structure's order.", "The formation energy is relative to bcc Li, fcc Cu, bcc V and O₂ molecules.", "The relaxed crystal is itself among the listed phases, one from the Materials Project.", "r²SCAN can choose the wrong magnetic order, or give one to a crystal that really has none."], "caution": "Some of these results are doubtful; see the notes after them.", "values": {"formation_energy_eV_per_atom": -2.201, "energy_above_hull_meV_per_atom": 47, "cohesive_energy_eV_per_atom": 5.44, "band_gap_eV": 0.92, "gap_is_direct": false, "least_direct_gap_eV": 1.08, "density_g_per_cm3": 3.33, "volume_Å3_per_atom": 12.93, "magnetic_order": "ferromagnetic", "kind_of_order_is_decided_in_this_method": false, "net_moment_μB_per_formula_unit": 2.0, "dimensions_of_bonding": 3, "is_polar": true, "nearest_neighbours_Å": {"V–O": 1.62, "Cu–O": 1.95, "Li–O": 2.01}, "neighbours": {"Li": "6 O (2 at 2.01, 2 at 2.13 and 2 at 2.35 Å)", "Cu": "6 O (2 at 1.95, 2 at 1.97 and 2 at 1.99 Å) [CuO₆ octahedron, angles 85 to 97°]", "V1 and V2": "4 O at 1.62 to 1.79 Å [VO₄ tetrahedron, uneven bonds, angles 106 to 113°]", "O1 and O2": "1 V at 1.68 to 1.69 Å, 1 Cu at 1.97 to 1.99 Å and 1 Li at 2.13 to 2.35 Å", "O3 and O5": "2 V at 1.75 to 1.79 Å (135 to 143° apart)", "O4": "1 V at 1.67 Å and 1 Cu at 1.95 Å (V–O–Cu 149°)", "O6": "1 V at 1.62 Å and 1 Li at 2.01 Å"}, "shortest_distances_of_other_pairs_Å": {"Li–Cu": 3.26, "V–V": 3.26, "Li–V": 3.26, "Cu–V": 3.27}, "lowest_mixture_of_other_formulas": [{"formula": "CuV2O6", "space_group": "P-1", "share_of_atoms": 0.5, "formation_energy_eV_per_atom": -2.122, "structure_is_from": "the Materials Project"}, {"formula": "LiV3O8", "space_group": "P2_1/m", "share_of_atoms": 0.333, "formation_energy_eV_per_atom": -2.503, "structure_is_from": "the Materials Project"}, {"formula": "LiVO3", "space_group": "C2/c", "share_of_atoms": 0.139, "formation_energy_eV_per_atom": -2.531, "structure_is_from": "the Materials Project"}, {"formula": "O2", "space_group": "C2/m", "share_of_atoms": 0.028, "formation_energy_eV_per_atom": -0.028, "structure_is_from": "the Materials Project"}], "energy_above_that_mixture_meV_per_atom": 47}, "structure": {"cell": {"a": 9.827, "b": 8.709, "c": 5.803, "beta": 110.37}, "sites": [["Li", "2a", 0, -0.0001, 0], ["Cu", "2b", 0, 0.1694, 0.5], ["V", "4c", 0.2016, 0.4981, 0.4893], ["V", "4c", 0.2107, 0.6807, 1.0049], ["O", "4c", 0.1072, 0.167, 0.8565], ["O", "4c", 0.1171, 0.0017, 0.428], ["O", "4c", 0.133, 0.5818, 0.1972], ["O", "4c", 0.1418, 0.3174, 0.4686], ["O", "4c", 0.1481, 0.605, 0.6998], ["O", "4c", 0.16, 0.8578, 0.9965]], "relaxed_in": "r²SCAN", "before_relaxation": {"source": "a calculated one from the Materials Project", "space_group": "C2", "cell": {"a": 9.99, "b": 8.943, "c": 5.92, "beta": 110.7}, "sites": [["Li", "2a", 0, 0, 0], ["Cu", "2b", 0, 0.1749, 0.5], ["V", "4c", 0.2018, 0.4979, 0.4849], ["V", "4c", 0.2084, 0.6809, 0.9987], ["O", "4c", 0.1083, 0.1717, 0.8576], ["O", "4c", 0.1155, 0.0047, 0.4252], ["O", "4c", 0.1328, 0.5865, 0.1958], ["O", "4c", 0.1453, 0.3159, 0.4623], ["O", "4c", 0.1468, 0.5955, 0.6998], ["O", "4c", 0.1527, 0.857, 0.9744]]}}, "notes_on_the_results": {"notes": ["Through its 6 O, Li shares edges with 2 Cu, and corners with 6 V. Through its 6 O, Cu shares edges with 2 Li, and corners with 6 V. Through its 4 O, V1 shares corners with 1 Li, 2 Cu and 2 V (V–O–V 135 to 143°). Through its 4 O, V2 shares corners with 2 Li, 1 Cu and 2 V (V–O–V 135 to 143°).", "Learned potentials relaxed some other structures of this formula and put them higher, and DFT didn't calculate them, so one may still be lower. The nearest is in space group P1, and is estimated to lie about 35 meV per atom higher.", "The magnetic order is undecided, since the lowest states are too close to rank with confidence.", "The gap depends on the order: in r²SCAN and on the same k-points, another state, with opposed spins and no net moment, has a gap that is 0.10 eV wider.", "The band gap is indirect, from Γ to the zone-boundary point k = (1, 0, 0). Both edges of the gap belong to the minority spin. The least direct gap within one spin lies at Γ. Here k is in the reciprocal axes of the conventional cell.", "Without a U, the gap in r²SCAN of a compound with moments on an open d shell can be several times too narrow."]}, "run_times": {"relaxation_and_ground_state": ["The learned potential PET-OMat, first guess at the structure, which DFT may not use (18 atoms): 12 s on 4 vCPUs (Intel Xeon).", "r²SCAN single point, 6 runs (18 atoms): from 18 s (48 k-points, light settings) to 52 s (36 k-points, spin-polarised) on 4 vCPUs (Intel Xeon), summing to 4.0 min.", "r²SCAN single point, 11 runs (spin-polarised): from 23 s (36 atoms, 32 k-points, light settings) to 5.2 min (72 atoms, 54 k-points) on 16 vCPUs (Intel Xeon), summing to 12 min.", "r²SCAN relaxation (18 atoms, 75 k-points, spin-polarised, 7 steps): 26 s on 16 vCPUs (Intel Xeon).", "r²SCAN single point with band energies, 2 runs (18 atoms, 216 k-points, spin-polarised): 37 s (bands at 21 k-points) and 99 s (bands at 173 k-points) on 16 vCPUs (Intel Xeon).", "Together these used 4.3 vCPU-hours."]}}